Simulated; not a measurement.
{"material": "amorphous Zr₈₀Zn₂₀", "family": "amorphous metals", "design": {"base": "Zr", "second": "Zn", "second_percent": 20, "third": null, "third_percent": 0, "fourth": null, "fourth_percent": 0}, "nominal_atomic_percent": {"Zn": 20.0, "Zr": 80.0}, "method": "One cell of this glass, which learned potentials quenched from the melt and DFT then relaxed. One cell's values scatter about the glass's. So fast a quench leaves more disorder than a real glass has, and the composition may really crystallise or unmix. VASP then calculated the cells in r²SCAN at one k-point, without spin. A cell counts as relaxed if no force is over 0.15 eV/Å. For the moduli, our DFT code relaxed the atoms of this cell further, to a tolerance of 0.01 eV/Å, in r²SCAN at one k-point, at VASP's volume and with spin treated as in VASP. No atom moved by more than 0.12 Å. Our DFT code then relaxed the atoms again under each of six strains, at ±1%. A cell gives no moduli if an atom then moves by over 0.15 Å. One k-point is coarse for a metal, so a finer mesh could move the moduli either way. The moduli are Voigt's averages, an upper bound. Neighbours are counted within the mean of their solid-angle shells, and their means are over the atoms. The mean bond length averages each kind of bond's median. The formation energy is from the elements' crystals and molecules, whose runs had their own cutoff and k-meshes, with no correction.", "check_against_measurements": {"summary": "Against measurements on amorphous metals, this method's mean error, and its root-mean-square error in a change, were: density 3% high and 9% (31 cases); Young's modulus 9% low and 17% (58 cases, and 2 with no value). Over amorphous materials of all sorts, they were 1% high and 2% for 50 bond lengths, and 1% high and 13% for 53 coordination numbers. No formation energy or thermal conductivity was compared. Magnetisations were compared almost only for alloys rich in Fe, Co and Ni. The spins start parallel, so a dilute alloy can keep a moment here and really be no ferromagnet, as Co₄₅Y₅₅ did, with 0.12 T. Moduli for which DFT relaxed the atoms under strain, as here, weren't compared with measurements. In those that were, a learned potential proposed how the atoms shift, which relaxes them less fully, and so gives stiffer values. So this record's method is probably further below measured moduli, on average, than that comparison shows.", "properties": {"density": {"bar": "missed, with an error in a change of 9%, against a bar of 5.5% and 80% for predicting no change", "least_change_taken_as_resolved": "10%"}, "Young's modulus": {"bar": "unchecked", "least_change_taken_as_resolved": "22%"}}}, "atoms_in_the_cell": {"Zn": 20, "Zr": 80}, "density_g_per_cm3": 6.65, "youngs_modulus_gpa": 67.844, "mean_coordination": 11.92, "mean_bond_length_angstrom": 3.103, "formation_energy_ev_per_atom": -0.012, "bulk_modulus_gpa": 93.548, "shear_modulus_gpa": 24.597, "failures": [], "structure_from_the_learned_potential": {"cubic_cell_side_angstrom": 12.918, "positions_angstrom": {"Zn": [[0.123, 6.348, 1.451], [5.476, 2.84, 10.837], [8.837, 7.567, 1.898], [9.915, 5.799, 10.387], [4.125, 3.987, 8.72], [11.427, 11.482, 5.183], [4.881, 4.911, 0.477], [10.222, 2.82, 4.282], [10.19, 3.263, 7.905], [0.221, 9.908, 8.066], [6.06, 9.963, 5.703], [10.591, 0.189, 10.815], [3.114, 1.148, 6.254], [3.688, 5.206, 4.595], [3.69, 6.746, 8.099], [7.519, 6.758, 9.902], [3.145, 12.524, 8.477], [4.783, 3.615, 2.909], [3.863, 8.126, 10.409], [0.419, 3.062, 10.647]], "Zr": [[9.267, 6.131, 7.755], [1.208, 8.91, 10.929], [11.535, 7.993, 9.292], [1.389, 6.714, 4.196], [1.876, 5.846, 9.825], [2.646, 6.628, 12.574], [7.604, 3.683, 9.136], [10.868, 11.421, 8.283], [7.747, 4.662, 11.87], [12.423, 6.366, 11.673], [10.11, 0.861, 6.277], [6.595, 7.136, 0.213], [8.789, 9.137, 8.611], [12.36, 10.81, 2.659], [0.892, 7.306, 7.211], [0.778, 11.949, 9.956], [10.996, 8.795, 6.315], [6.152, 11.337, 8.484], [8.182, 7.898, 5.525], [4.359, 12.159, 1.005], [11.556, 5.443, 5.841], [2.4, 4.69, 1.964], [12.541, 0.935, 12.564], [8.489, 0.596, 8.661], [10.31, 5.537, 0.625], [5.038, 3.137, 5.894], [4.055, 7.052, 2.413], [8.617, 11.258, 10.919], [1.346, 11.494, 0.161], [1.831, 12.46, 3.765], [9.265, 8.198, 11.714], [3.851, 11.486, 5.955], [4.385, 9.227, 0.344], [5.263, 1.354, 8.54], [10.179, 12.015, 0.721], [4.589, 0.834, 3.585], [2.919, 9.565, 8.162], [6.407, 5.578, 4.278], [10.548, 3.249, 11.083], [3.605, 10.964, 10.72], [7.433, 4.491, 1.64], [1.26, 9.701, 5.234], [8.21, 1.592, 11.587], [7.441, 0.383, 1.248], [5.941, 8.373, 8.003], [2.28, 1.594, 1.454], [11.575, 7.624, 3.528], [12.329, 4.747, 8.636], [7.353, 2.457, 3.666], [6.741, 0.496, 6.006], [12.639, 2.468, 6.107], [6.384, 9.318, 10.871], [8.6, 11.048, 6.19], [3.699, 10.088, 3.27], [1.474, 8.765, 1.571], [6.099, 5.632, 7.34], [9.498, 9.871, 3.376], [6.433, 8.463, 3.146], [7.53, 10.113, 0.745], [6.67, 11.467, 3.5], [5.255, 2.125, 0.529], [1.97, 4.714, 6.714], [9.34, 5.491, 3.739], [9.426, 0.055, 3.529], [1.92, 2.237, 8.503], [0.673, 12.491, 6.751], [11.604, 10.51, 11.369], [5.953, 12.6, 11.364], [2.004, 2.72, 4.3], [11.939, 1.329, 8.812], [12.917, 3.672, 0.406], [11.309, 8.735, 0.793], [12.31, 1.054, 3.08], [2.868, 3.667, 11.754], [2.768, 0.875, 11.416], [9.998, 2.491, 1.298], [8.124, 3.662, 6.167], [5.077, 5.705, 10.624], [4.003, 7.935, 5.575], [12.33, 4.272, 3.254]]}}, "structure_relaxed_by_dft": {"cubic_cell_side_angstrom": 12.905, "positions_angstrom": {"Zn": [[0.184, 6.324, 1.484], [5.462, 2.94, 10.953], [8.902, 7.681, 1.806], [9.996, 5.799, 10.471], [4.057, 3.999, 8.777], [11.403, 11.414, 5.182], [4.872, 4.807, 0.311], [10.183, 2.889, 4.324], [10.212, 3.256, 7.857], [0.298, 9.912, 8.069], [5.98, 9.875, 5.521], [10.561, 0.071, 10.764], [3.037, 1.269, 6.25], [3.63, 5.124, 4.488], [3.731, 6.83, 8.044], [7.571, 6.703, 9.949], [3.108, 12.553, 8.419], [4.869, 3.696, 2.902], [3.881, 8.192, 10.294], [0.375, 2.233, 10.814]], "Zr": [[9.352, 6.064, 7.792], [1.284, 8.93, 10.862], [11.672, 7.849, 9.245], [1.486, 6.749, 3.984], [1.832, 6.077, 9.7], [2.678, 6.604, 12.553], [7.647, 3.576, 9.152], [10.86, 11.348, 8.271], [7.777, 4.604, 11.92], [12.515, 6.435, 11.731], [10.017, 0.802, 6.17], [6.658, 7.129, 0.254], [8.87, 9.029, 8.642], [12.383, 11.006, 2.56], [0.938, 7.381, 7.009], [0.704, 12.009, 9.957], [10.949, 8.758, 6.397], [6.099, 11.343, 8.488], [8.215, 7.881, 5.577], [4.111, 12.16, 1.125], [11.681, 5.425, 5.901], [2.427, 4.504, 1.833], [12.102, 0.781, 12.873], [8.481, 0.552, 8.594], [10.305, 5.595, 0.591], [5.039, 3.19, 5.952], [4.133, 6.976, 2.398], [8.524, 11.202, 10.79], [1.255, 11.516, 0.026], [1.824, 12.478, 3.844], [9.324, 8.237, 11.734], [4.11, 11.735, 5.925], [4.415, 9.229, 0.288], [5.255, 1.394, 8.637], [10.01, 11.632, 0.676], [4.531, 0.987, 3.604], [3.03, 9.634, 7.953], [6.367, 5.719, 4.498], [10.515, 3.157, 11.054], [3.568, 11.018, 10.657], [7.327, 4.524, 1.75], [1.135, 9.724, 5.238], [8.128, 1.531, 11.438], [7.613, 0.605, 1.187], [6.038, 8.385, 7.89], [2.037, 1.51, 1.502], [11.727, 7.667, 3.779], [12.42, 4.516, 8.895], [7.376, 2.41, 3.7], [6.721, 0.6, 6.024], [12.55, 2.476, 6.133], [6.395, 9.263, 10.85], [8.426, 10.983, 6.234], [3.676, 10.035, 3.327], [1.573, 8.855, 1.434], [6.155, 5.579, 7.576], [9.554, 9.887, 3.44], [6.479, 8.459, 3.112], [7.445, 10.078, 0.751], [6.586, 11.639, 3.34], [5.145, 2.041, 0.599], [2.063, 4.729, 6.716], [9.389, 5.645, 3.673], [9.446, 0.023, 3.353], [1.847, 2.218, 8.508], [0.666, 12.473, 6.743], [11.599, 10.357, 11.397], [5.907, 12.435, 11.534], [1.919, 2.776, 4.314], [11.827, 1.253, 8.709], [12.854, 3.651, 0.293], [11.474, 8.629, 0.934], [12.248, 1.194, 3.198], [2.685, 3.764, 11.447], [2.856, 0.92, 11.46], [9.932, 2.719, 1.338], [8.143, 3.752, 6.158], [5.076, 5.792, 10.631], [4.019, 7.794, 5.479], [12.241, 4.302, 3.183]]}}, "run_times": ["tight r²SCAN relaxation in our DFT code, 6 runs (100 atoms): 41 to 103 s each on 16 vCPUs (AMD EPYC, Intel Xeon).", "r²SCAN relaxations in our DFT code at a strain of each sign, 29 runs (100 atoms): 59 to 244 s each on 16 vCPUs (AMD EPYC, Intel Xeon)."]}